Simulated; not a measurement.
{"formula": "RhSnSb", "space_group": "P2_1/c", "property": "electric field gradients and quadrupole couplings", "method": {"name": "r²SCAN", "program": "dft", "known_error": "In our tests on 74 crystals, 83 quadrupole couplings of various elements lay typically 10% from the measured ones, and within 25% four times in five, though small ones can be far off."}, "notes": ["The gradients are for atoms at rest. Vzz is the tensor's principal value of largest size. A coupling is the size of eQVzz/h, for the isotope's tabulated quadrupole moment Q (Stone, IAEA, INDC(NDS)-0833, 2021).", "Spin–orbit coupling is left out, which can move the gradients at and beside Sn and Sb. In our tests it moved some heavy elements' by next to nothing, and Bi's in Bi₂Se₃ by over half."], "caution": "Some of these results are doubtful; see the notes after them.", "values": {"sites": {"Rh": {"Vzz_1e21_V_per_m2": 7.58, "asymmetry": 0.75}, "Sn": {"Vzz_1e21_V_per_m2": -21.4, "asymmetry": 0.25}, "Sb": {"Vzz_1e21_V_per_m2": 17.5, "asymmetry": 0.84, "Vzz_axis": "along a", "isotope": "121Sb", "quadrupole_coupling_size_MHz": 230, "highest_NQR_line_MHz": 62.4}}}, "structure": {"cell": {"a": 6.383, "b": 6.645, "c": 6.922, "beta": 117.43}, "sites": [["Rh", "4e", 0.2425, 0.0074, 0.4974], ["Sn", "4e", 0.3449, 0.6486, 0.6908], ["Sb", "4e", 0.1597, 0.1275, 0.8195]], "relaxed_in": "r²SCAN", "starting_structure": "a calculated one from the Alexandria database"}, "ground_state": {"method": "r²SCAN", "program": "dft", "energy_above_hull_meV_per_atom": 69, "magnetic_order": "none"}, "notes_on_the_results": {"notes": ["By Löwdin's projections, Sb's p orbital along the axis of Vzz holds 0.97 electrons, and the two across it 1.13 each on average. These counts move charge from anions to cations, so they compare only between sites with like neighbours, and to about 0.03 electron. In our tests an imbalance of under 0.2 electron followed the gradient poorly.", "At Rh and Sn, a coarser mesh of k-points may change the gradient by up to a quarter, or by 0.04 × 10²¹ V/m² where it is small.", "Where the asymmetry is near 1, Vzz's sign and axis say little."]}, "run_times": {"this_property": ["r²SCAN single point with electric field gradients, 2 runs (12 atoms): 9 s (336 k-points) and 21 s (720 k-points) on 16 vCPUs (AMD EPYC).", "r²SCAN single point (12 atoms, 336 k-points): 13 s on 16 vCPUs (AMD EPYC).", "Together these used 11 vCPU-minutes."]}}